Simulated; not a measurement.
{"material": "amorphous B₀.₉Nb₀.₁O₁.₆ on GaN", "family": "amorphous insulators on GaN and silicon carbide", "design": {"channel": "GaN", "host": "B", "guest": "Nb", "share": 0.1, "nitrogen": 0}, "what": "one periodic stack of amorphous B₀.₉Nb₀.₁O₁.₆ and GaN(0001), with two interfaces", "formula": "Ga120Nb5B45H18N120O89", "method": "Quenched from the melt with the learned potential PET-MAD, and partly relaxed in r²SCAN with the channel's inner planes held. The barriers use this stack's line-up, HSE06 edges for the channel, and dielectric-dependent PBE0 edges for the vibrating glass. The channel is two mirrored halves, whose backs are capped with hydrogen and face each other across a gap.", "check_against_measurements": {"summary": "Barriers for holes were compared with 18 photoemission values from three groups, mostly of simple oxides on GaN. A change of insulator within one group's values was 0.63 eV off, against 1.03 eV for predicting no change, but among the metal oxides alone it was hardly better than predicting no change. Barriers for electrons failed the same check (1.6 eV off, no better than no change), and oxynitrides, the interface's own dipole and the other properties are unchecked.", "properties": {"barrier for holes": {"bar": "missed, with an error in a change of 0.63 eV, where 0.5 was allowed and predicting no change gives 1.03", "least_change_taken_as_resolved": "0.65 eV"}}, "failed": {"barrier for electrons": "an error in a change of 1.63 eV, against a bar of 0.50 and 1.60 for predicting no change"}}, "known_limit": "Against 12 measured cases on GaN and SiC, ten of this method's conduction edges were within about 0.8 eV, as often high as low. MgO's was about 3 eV too low, and that of an oxide of Al and Ti 1.5 eV too high. So a change in the barrier for electrons between insulators was no better than predicting none.", "caveats": ["By our own rule, a cell is partly crystallised if its cations' strongest Bragg peak is over half a perfect crystal's. Glassy ones have 0.15 to 0.4 of it, and some lie between.", "The hybrid's gaps of these glasses can miss those of real films by about 2 eV either way. Silica's is 9.9 eV against a measured 8.9 (Afanas'ev and Stesmans, 2000), and MgO's barriers on GaN are 2.3 eV for holes and 0.1 for electrons, against a measured 1.2 and 2.8 (Supardan and colleagues, 2019)."], "quench_ps": 13.8, "partly_crystallised": false, "strongest_bragg_peak_of_the_cations": 0.139, "barriers_ev": {"electrons": 2.15, "holes": 2.66}, "r2scan_gap_at_one_k_point_ev": 2.42, "largest_force_left_ev_angstrom": 0.1, "structure_from_learned_potential": {"lattice_angstrom": [[9.567, 5.524, 0.0], [-9.567, 5.524, 0.0], [0.0, 0.0, 49.271]], "sites_fractional": [["Ga", 0.9979, 0.5008, 0.5705], ["Ga", 0.1666, 0.8296, 0.5701], ["Ga", 0.9966, 0.0044, 0.5689], ["Ga", 0.1697, 0.3317, 0.5667], ["Ga", 0.3239, 0.6544, 0.5707], ["Ga", 0.3322, 0.165, 0.5704], ["Ga", 0.4997, 0.4989, 0.5677], ["Ga", 0.6653, 0.8286, 0.5692], ["Ga", 0.501, 0.9978, 0.5697], ["Ga", 0.667, 0.3328, 0.5687], ["Ga", 0.8308, 0.6719, 0.5705], ["Ga", 0.8336, 0.1673, 0.5657], ["N", 0.1643, 0.6642, 0.5564], ["N", 0.334, 0.9976, 0.5577], ["N", 0.1675, 0.1636, 0.5558], ["N", 0.3344, 0.4999, 0.5548], ["N", 0.4938, 0.8261, 0.5586], ["N", 0.4992, 0.3301, 0.5567], ["N", 0.6657, 0.6651, 0.5551], ["N", 0.8284, 0.9978, 0.5548], ["N", 0.6644, 0.165, 0.5557], ["N", 0.8322, 0.5037, 0.5575], ["N", 0.0025, 0.8375, 0.5577], ["N", 0.0009, 0.336, 0.5561], ["Ga", 0.1666, 0.6663, 0.517], ["Ga", 0.3332, 0.9996, 0.5174], ["Ga", 0.167, 0.1658, 0.5165], ["Ga", 0.334, 0.501, 0.5161], ["Ga", 0.4989, 0.8316, 0.5176], ["Ga", 0.4997, 0.3328, 0.5169], ["Ga", 0.667, 0.6666, 0.5164], ["Ga", 0.8327, 0.999, 0.516], ["Ga", 0.6658, 0.1663, 0.5162], ["Ga", 0.8336, 0.5012, 0.5174], ["Ga", 0.0004, 0.8338, 0.5175], ["Ga", 0.0006, 0.3348, 0.5164], ["N", 0.0, 0.5, 0.5038], ["N", 0.1667, 0.8333, 0.5038], ["N", 0.0, 0.0, 0.5038], ["N", 0.1667, 0.3333, 0.5038], ["N", 0.3333, 0.6667, 0.5038], ["N", 0.3333, 0.1667, 0.5038], ["N", 0.5, 0.5, 0.5038], ["N", 0.6667, 0.8333, 0.5038], ["N", 0.5, 0.0, 0.5038], ["N", 0.6667, 0.3333, 0.5038], ["N", 0.8333, 0.6667, 0.5038], ["N", 0.8333, 0.1667, 0.5038], ["Ga", 0.0, 0.5, 0.464], ["Ga", 0.1667, 0.8333, 0.464], ["Ga", 0.0, 0.0, 0.464], ["Ga", 0.1667, 0.3333, 0.464], ["Ga", 0.3333, 0.6667, 0.464], ["Ga", 0.3333, 0.1667, 0.464], ["Ga", 0.5, 0.5, 0.464], ["Ga", 0.6667, 0.8333, 0.464], ["Ga", 0.5, 0.0, 0.464], ["Ga", 0.6667, 0.3333, 0.464], ["Ga", 0.8333, 0.6667, 0.464], ["Ga", 0.8333, 0.1667, 0.464], ["N", 0.1667, 0.6667, 0.451], ["N", 0.3333, 1.0, 0.451], ["N", 0.1667, 0.1667, 0.451], ["N", 0.3333, 0.5, 0.451], ["N", 0.5, 0.8333, 0.451], ["N", 0.5, 0.3333, 0.451], ["N", 0.6667, 0.6667, 0.451], ["N", 0.8333, 1.0, 0.451], ["N", 0.6667, 0.1667, 0.451], ["N", 0.8333, 0.5, 0.451], ["N", 0.0, 0.8333, 0.451], ["N", 1.0, 0.3333, 0.451], ["Ga", 0.1667, 0.6667, 0.4113], ["Ga", 0.3333, 1.0, 0.4113], ["Ga", 0.1667, 0.1667, 0.4113], ["Ga", 0.3333, 0.5, 0.4113], ["Ga", 0.5, 0.8333, 0.4113], ["Ga", 0.5, 0.3333, 0.4113], ["Ga", 0.6667, 0.6667, 0.4113], ["Ga", 0.8333, 1.0, 0.4113], ["Ga", 0.6667, 0.1667, 0.4113], ["Ga", 0.8333, 0.5, 0.4113], ["Ga", 0.0, 0.8333, 0.4113], ["Ga", 1.0, 0.3333, 0.4113], ["N", 0.0, 0.5, 0.3983], ["N", 0.1667, 0.8333, 0.3983], ["N", 0.0, 0.0, 0.3983], ["N", 0.1667, 0.3333, 0.3983], ["N", 0.3333, 0.6667, 0.3983], ["N", 0.3333, 0.1667, 0.3983], ["N", 0.5, 0.5, 0.3983], ["N", 0.6667, 0.8333, 0.3983], ["N", 0.5, 0.0, 0.3983], ["N", 0.6667, 0.3333, 0.3983], ["N", 0.8333, 0.6667, 0.3983], ["N", 0.8333, 0.1667, 0.3983], ["Ga", 0.0, 0.5, 0.3586], ["Ga", 0.1667, 0.8333, 0.3586], ["Ga", 0.0, 0.0, 0.3586], ["Ga", 0.1667, 0.3333, 0.3586], ["Ga", 0.3333, 0.6667, 0.3586], ["Ga", 0.3333, 0.1667, 0.3586], ["Ga", 0.5, 0.5, 0.3586], ["Ga", 0.6667, 0.8333, 0.3586], ["Ga", 0.5, 0.0, 0.3586], ["Ga", 0.6667, 0.3333, 0.3586], ["Ga", 0.8333, 0.6667, 0.3586], ["Ga", 0.8333, 0.1667, 0.3586], ["N", 0.1667, 0.6667, 0.3456], ["N", 0.3333, 1.0, 0.3456], ["N", 0.1667, 0.1667, 0.3456], ["N", 0.3333, 0.5, 0.3456], ["N", 0.5, 0.8333, 0.3456], ["N", 0.5, 0.3333, 0.3456], ["N", 0.6667, 0.6667, 0.3456], ["N", 0.8333, 1.0, 0.3456], ["N", 0.6667, 0.1667, 0.3456], ["N", 0.8333, 0.5, 0.3456], ["N", 0.0, 0.8333, 0.3456], ["N", 1.0, 0.3333, 0.3456], ["H", 0.3333, 1.0, 0.3249], ["H", 0.1667, 0.1667, 0.3249], ["H", 0.3333, 0.5, 0.3249], ["H", 0.5, 0.8333, 0.3249], ["H", 0.6667, 0.6667, 0.3249], ["H", 0.6667, 0.1667, 0.3249], ["H", 0.8333, 0.5, 0.3249], ["H", 0.0, 0.8333, 0.3249], ["H", 1.0, 0.3333, 0.3249], ["Ga", 0.9995, 0.5013, 0.0008], ["Ga", 0.1682, 0.8303, 0.0017], ["Ga", 0.999, 0.9975, 0.0007], ["Ga", 0.161, 0.3372, 0.9971], ["Ga", 0.3368, 0.6707, 0.9994], ["Ga", 0.3286, 0.1607, 0.0003], ["Ga", 0.4977, 0.5007, 0.9987], ["Ga", 0.6736, 0.8312, 0.0028], ["Ga", 0.5129, 0.9997, 0.001], ["Ga", 0.6706, 0.3349, 0.0027], ["Ga", 0.8308, 0.6659, 0.9976], ["Ga", 0.8167, 0.1577, 0.0023], ["N", 0.1694, 0.6661, 0.0138], ["N", 0.3412, 0.0011, 0.012], ["N", 0.1658, 0.1699, 0.0112], ["N", 0.3287, 0.499, 0.0118], ["N", 0.5059, 0.8321, 0.0141], ["N", 0.4957, 0.3304, 0.0116], ["N", 0.6654, 0.6594, 0.0137], ["N", 0.8381, 0.0049, 0.0145], ["N", 0.6629, 0.1693, 0.0163], ["N", 0.8361, 0.5042, 0.0137], ["N", 0.9988, 0.832, 0.0126], ["N", 0.9909, 0.3267, 0.0119], ["Ga", 0.1674, 0.6664, 0.053], ["Ga", 0.3352, 0.0007, 0.0526], ["Ga", 0.1663, 0.1679, 0.0521], ["Ga", 0.3328, 0.5001, 0.0518], ["Ga", 0.5004, 0.8328, 0.0533], ["Ga", 0.4995, 0.3336, 0.0522], ["Ga", 0.6668, 0.6647, 0.0528], ["Ga", 0.8343, 0.0011, 0.0536], ["Ga", 0.6664, 0.1671, 0.0545], ["Ga", 0.8345, 0.5016, 0.0528], ["Ga", 0.9986, 0.8321, 0.0524], ["Ga", 0.9991, 0.3325, 0.0522], ["N", 0.0, 0.5, 0.0657], ["N", 0.1667, 0.8333, 0.0657], ["N", 0.0, 0.0, 0.0657], ["N", 0.1667, 0.3333, 0.0657], ["N", 0.3333, 0.6667, 0.0657], ["N", 0.3333, 0.1667, 0.0657], ["N", 0.5, 0.5, 0.0657], ["N", 0.6667, 0.8333, 0.0657], ["N", 0.5, 0.0, 0.0657], ["N", 0.6667, 0.3333, 0.0657], ["N", 0.8333, 0.6667, 0.0657], ["N", 0.8333, 0.1667, 0.0657], ["Ga", 0.0, 0.5, 0.1054], ["Ga", 0.1667, 0.8333, 0.1054], ["Ga", 0.0, 0.0, 0.1054], ["Ga", 0.1667, 0.3333, 0.1054], ["Ga", 0.3333, 0.6667, 0.1054], ["Ga", 0.3333, 0.1667, 0.1054], ["Ga", 0.5, 0.5, 0.1054], ["Ga", 0.6667, 0.8333, 0.1054], ["Ga", 0.5, 0.0, 0.1054], ["Ga", 0.6667, 0.3333, 0.1054], ["Ga", 0.8333, 0.6667, 0.1054], ["Ga", 0.8333, 0.1667, 0.1054], ["N", 0.1667, 0.6667, 0.1184], ["N", 0.3333, 1.0, 0.1184], ["N", 0.1667, 0.1667, 0.1184], ["N", 0.3333, 0.5, 0.1184], ["N", 0.5, 0.8333, 0.1184], ["N", 0.5, 0.3333, 0.1184], ["N", 0.6667, 0.6667, 0.1184], ["N", 0.8333, 1.0, 0.1184], ["N", 0.6667, 0.1667, 0.1184], ["N", 0.8333, 0.5, 0.1184], ["N", 0.0, 0.8333, 0.1184], ["N", 1.0, 0.3333, 0.1184], ["Ga", 0.1667, 0.6667, 0.1581], ["Ga", 0.3333, 1.0, 0.1581], ["Ga", 0.1667, 0.1667, 0.1581], ["Ga", 0.3333, 0.5, 0.1581], ["Ga", 0.5, 0.8333, 0.1581], ["Ga", 0.5, 0.3333, 0.1581], ["Ga", 0.6667, 0.6667, 0.1581], ["Ga", 0.8333, 1.0, 0.1581], ["Ga", 0.6667, 0.1667, 0.1581], ["Ga", 0.8333, 0.5, 0.1581], ["Ga", 0.0, 0.8333, 0.1581], ["Ga", 1.0, 0.3333, 0.1581], ["N", 0.0, 0.5, 0.1711], ["N", 0.1667, 0.8333, 0.1711], ["N", 0.0, 0.0, 0.1711], ["N", 0.1667, 0.3333, 0.1711], ["N", 0.3333, 0.6667, 0.1711], ["N", 0.3333, 0.1667, 0.1711], ["N", 0.5, 0.5, 0.1711], ["N", 0.6667, 0.8333, 0.1711], ["N", 0.5, 0.0, 0.1711], ["N", 0.6667, 0.3333, 0.1711], ["N", 0.8333, 0.6667, 0.1711], ["N", 0.8333, 0.1667, 0.1711], ["Ga", 0.0, 0.5, 0.2108], ["Ga", 0.1667, 0.8333, 0.2108], ["Ga", 0.0, 0.0, 0.2108], ["Ga", 0.1667, 0.3333, 0.2108], ["Ga", 0.3333, 0.6667, 0.2108], ["Ga", 0.3333, 0.1667, 0.2108], ["Ga", 0.5, 0.5, 0.2108], ["Ga", 0.6667, 0.8333, 0.2108], ["Ga", 0.5, 0.0, 0.2108], ["Ga", 0.6667, 0.3333, 0.2108], ["Ga", 0.8333, 0.6667, 0.2108], ["Ga", 0.8333, 0.1667, 0.2108], ["N", 0.1667, 0.6667, 0.2238], ["N", 0.3333, 1.0, 0.2238], ["N", 0.1667, 0.1667, 0.2238], ["N", 0.3333, 0.5, 0.2238], ["N", 0.5, 0.8333, 0.2238], ["N", 0.5, 0.3333, 0.2238], ["N", 0.6667, 0.6667, 0.2238], ["N", 0.8333, 1.0, 0.2238], ["N", 0.6667, 0.1667, 0.2238], ["N", 0.8333, 0.5, 0.2238], ["N", 0.0, 0.8333, 0.2238], ["N", 1.0, 0.3333, 0.2238], ["H", 0.3333, 1.0, 0.2445], ["H", 0.1667, 0.1667, 0.2445], ["H", 0.3333, 0.5, 0.2445], ["H", 0.5, 0.8333, 0.2445], ["H", 0.6667, 0.6667, 0.2445], ["H", 0.6667, 0.1667, 0.2445], ["H", 0.8333, 0.5, 0.2445], ["H", 0.0, 0.8333, 0.2445], ["H", 1.0, 0.3333, 0.2445], ["O", 0.2702, 0.1374, 0.8274], ["Nb", 0.0621, 0.9421, 0.8858], ["O", 0.905, 0.5338, 0.9237], ["O", 0.1882, 0.8663, 0.9663], ["O", 0.11, 0.1214, 0.9172], ["O", 0.9781, 0.052, 0.6041], ["O", 0.1145, 0.9267, 0.9276], ["B", 0.8928, 0.0871, 0.6154], ["O", 0.8396, 0.0559, 0.6417], ["O", 0.2482, 0.49, 0.6852], ["B", 0.3623, 0.2285, 0.943], ["B", 0.849, 0.9452, 0.955], ["B", 0.0209, 0.6634, 0.8097], ["O", 0.9206, 0.6995, 0.8045], ["O", 0.3184, 0.2369, 0.6992], ["O", 0.9585, 0.484, 0.664], ["B", 0.8431, 0.5317, 0.715], ["O", 0.9966, 0.0029, 0.9599], ["O", 0.1598, 0.642, 0.873], ["O", 0.1959, 0.346, 0.8966], ["B", 0.6268, 0.4032, 0.8256], ["B", 0.1916, 0.3947, 0.6651], ["B", 0.7343, 0.8319, 0.7439], ["B", 0.2711, 0.2224, 0.6732], ["O", 0.4924, 0.5205, 0.6037], ["O", 0.4785, 0.1643, 0.7136], ["O", 0.7023, 0.7195, 0.9247], ["B", 0.107, 0.9495, 0.7191], ["O", 0.6957, 0.8351, 0.6057], ["B", 0.3452, 0.8183, 0.7405], ["O", 0.9888, 0.5104, 0.6079], ["O", 0.6213, 0.5931, 0.688], ["O", 0.2438, 0.0311, 0.7256], ["O", 0.1819, 0.2685, 0.6649], ["O", 0.2587, 0.5909, 0.6069], ["O", 0.7668, 0.5906, 0.7233], ["B", 0.1214, 0.3427, 0.822], ["B", 0.8189, 0.5528, 0.9406], ["B", 0.678, 0.6318, 0.7132], ["O", 0.4963, 0.5084, 0.9623], ["B", 0.5265, 0.501, 0.6285], ["B", 0.208, 0.4552, 0.6157], ["B", 0.826, 0.9426, 0.6574], ["O", 0.3717, 0.7379, 0.9649], ["O", 0.1448, 0.3605, 0.9597], ["O", 0.3473, 0.2997, 0.9223], ["Nb", 0.1208, 0.4507, 0.8776], ["B", 0.1256, 0.8492, 0.628], ["O", 0.5519, 0.8919, 0.9347], ["B", 0.3469, 0.1452, 0.7125], ["B", 0.3985, 0.2333, 0.8366], ["O", 0.7119, 0.3299, 0.9666], ["B", 0.7806, 0.6096, 0.8027], ["O", 0.1372, 0.7232, 0.9272], ["O", 0.418, 0.7874, 0.7591], ["O", 0.2646, 0.6885, 0.6622], ["O", 0.147, 0.4354, 0.6418], ["O", 0.7876, 0.4161, 0.6987], ["B", 0.514, 0.0626, 0.7171], ["B", 0.2708, 0.1088, 0.6288], ["B", 0.629, 0.7207, 0.7859], ["O", 0.6522, 0.105, 0.7112], ["O", 0.3146, 0.1626, 0.6546], ["O", 0.0466, 0.5134, 0.9648], ["O", 0.2043, 0.7356, 0.738], ["O", 0.862, 0.6397, 0.962], ["B", 0.1166, 0.0478, 0.9415], ["O", 0.407, 0.2982, 0.8612], ["B", 0.2148, 0.2602, 0.9117], ["O", 0.4843, 0.2401, 0.9512], ["O", 0.039, 0.8132, 0.7268], ["O", 0.808, 0.8256, 0.6455], ["B", 0.624, 0.3325, 0.6288], ["O", 0.1045, 0.7161, 0.832], ["B", 0.0446, 0.583, 0.9281], ["O", 0.659, 0.042, 0.9731], ["O", 0.606, 0.237, 0.6484], ["B", 0.8558, 0.3835, 0.6798], ["B", 0.3266, 0.6306, 0.6764], ["B", 0.5257, 0.6128, 0.6741], ["O", 0.4893, 0.6697, 0.7898], ["O", 0.9762, 0.5788, 0.7245], ["O", 0.5158, 0.2712, 0.8215], ["O", 0.7689, 0.8376, 0.9715], ["O", 0.253, 0.58, 0.7828], ["O", 0.3507, 0.1749, 0.6073], ["B", 0.4432, 0.7573, 0.9415], ["B", 0.6953, 0.1249, 0.6852], ["O", 0.6779, 0.3035, 0.6058], ["B", 0.5235, 0.4282, 0.8665], ["O", 0.149, 0.9808, 0.6279], ["O", 0.6725, 0.46, 0.9339], ["O", 0.8243, 0.9589, 0.6847], ["O", 0.038, 0.9992, 0.7037], ["B", 0.101, 0.4463, 0.9499], ["O", 0.4202, 0.651, 0.9244], ["O", 0.6336, 0.4766, 0.8487], ["O", 0.1567, 0.8543, 0.8716], ["O", 0.4782, 0.5484, 0.6495], ["O", 0.6478, 0.7134, 0.7294], ["O", 0.891, 0.8217, 0.884], ["O", 0.711, 0.8381, 0.7707], ["O", 0.0854, 0.0752, 0.8587], ["O", 0.1918, 0.4296, 0.8435], ["O", 0.8148, 0.2437, 0.6752], ["B", 0.778, 0.7906, 0.6178], ["O", 0.6173, 0.0281, 0.6654], ["O", 0.8467, 0.9431, 0.7322], ["O", 0.6046, 0.4396, 0.6343], ["O", 0.1068, 0.2132, 0.8203], ["O", 0.0987, 0.489, 0.9227], ["O", 0.8353, 0.1652, 0.6043], ["O", 0.8018, 0.0189, 0.941], ["O", 0.0632, 0.3861, 0.8027], ["B", 0.1378, 0.7338, 0.8588], ["Nb", 0.0949, 0.6056, 0.6382], ["B", 0.1214, 0.5191, 0.7926], ["O", 0.946, 0.3474, 0.8731], ["B", 0.6655, 0.9823, 0.9489], ["B", 0.154, 0.1433, 0.8357], ["B", 0.624, 0.3426, 0.9497], ["O", 0.8309, 0.7151, 0.6065], ["O", 0.2466, 0.1324, 0.9577], ["B", 0.9011, 0.9636, 0.7067], ["B", 0.1429, 0.8305, 0.9413], ["O", 0.4666, 0.6904, 0.6829], ["O", 0.1913, 0.3422, 0.6032], ["O", 0.4213, 0.9304, 0.7242], ["Nb", 0.5422, 0.5713, 0.9247], ["O", 0.536, 0.0085, 0.608], ["O", 0.7287, 0.4683, 0.8067], ["O", 0.6851, 0.6512, 0.7985], ["O", 0.1724, 0.7967, 0.6075], ["B", 0.0769, 0.7134, 0.73], ["O", 0.0428, 0.5839, 0.7916], ["B", 0.3854, 0.6807, 0.7769], ["O", 0.0612, 0.7548, 0.6485], ["O", 0.5271, 0.5035, 0.8879], ["Nb", 0.6701, 0.1217, 0.6313]]}, "structure_after_r2scan": {"lattice_angstrom": [[9.567, 5.524, 0.0], [-9.567, 5.524, 0.0], [0.0, 0.0, 49.271]], "sites_fractional": [["Ga", 0.0002, 0.5014, 0.5707], ["Ga", 0.1688, 0.8298, 0.5694], ["Ga", 0.9994, 0.0055, 0.5691], ["Ga", 0.1707, 0.332, 0.5668], ["Ga", 0.3262, 0.6556, 0.5704], ["Ga", 0.3356, 0.1683, 0.5706], ["Ga", 0.5014, 0.5004, 0.5681], ["Ga", 0.6678, 0.8292, 0.5696], ["Ga", 0.5023, 0.9981, 0.5698], ["Ga", 0.6695, 0.3338, 0.5688], ["Ga", 0.8332, 0.6728, 0.5703], ["Ga", 0.8348, 0.1668, 0.5663], ["N", 0.1662, 0.6641, 0.556], ["N", 0.3361, 0.9998, 0.5579], ["N", 0.1702, 0.1649, 0.5558], ["N", 0.336, 0.5003, 0.5548], ["N", 0.4964, 0.8273, 0.5586], ["N", 0.5025, 0.3326, 0.5567], ["N", 0.6676, 0.6661, 0.5552], ["N", 0.8303, 0.9982, 0.5549], ["N", 0.6661, 0.1653, 0.5559], ["N", 0.8347, 0.5044, 0.5575], ["N", 0.0048, 0.8383, 0.5575], ["N", 0.0017, 0.3358, 0.5563], ["Ga", 0.1667, 0.666, 0.5169], ["Ga", 0.3336, 0.0002, 0.5175], ["Ga", 0.1673, 0.166, 0.5166], ["Ga", 0.3342, 0.501, 0.5161], ["Ga", 0.4993, 0.8318, 0.5177], ["Ga", 0.5001, 0.3333, 0.517], ["Ga", 0.6671, 0.6667, 0.5165], ["Ga", 0.8328, 0.9991, 0.5161], ["Ga", 0.666, 0.1663, 0.5164], ["Ga", 0.8339, 0.5014, 0.5174], ["Ga", 0.0006, 0.834, 0.5174], ["Ga", 0.0007, 0.3348, 0.5166], ["N", 0.0, 0.5, 0.5038], ["N", 0.1667, 0.8333, 0.5038], ["N", 0.0, 0.0, 0.5038], ["N", 0.1667, 0.3333, 0.5038], ["N", 0.3333, 0.6667, 0.5038], ["N", 0.3333, 0.1667, 0.5038], ["N", 0.5, 0.5, 0.5038], ["N", 0.6667, 0.8333, 0.5038], ["N", 0.5, 0.0, 0.5038], ["N", 0.6667, 0.3333, 0.5038], ["N", 0.8333, 0.6667, 0.5038], ["N", 0.8333, 0.1667, 0.5038], ["Ga", 0.0, 0.5, 0.464], ["Ga", 0.1667, 0.8333, 0.464], ["Ga", 0.0, 0.0, 0.464], ["Ga", 0.1667, 0.3333, 0.464], ["Ga", 0.3333, 0.6667, 0.464], ["Ga", 0.3333, 0.1667, 0.464], ["Ga", 0.5, 0.5, 0.464], ["Ga", 0.6667, 0.8333, 0.464], ["Ga", 0.5, 0.0, 0.464], ["Ga", 0.6667, 0.3333, 0.464], ["Ga", 0.8333, 0.6667, 0.464], ["Ga", 0.8333, 0.1667, 0.464], ["N", 0.1667, 0.6667, 0.451], ["N", 0.3333, 1.0, 0.451], ["N", 0.1667, 0.1667, 0.451], ["N", 0.3333, 0.5, 0.451], ["N", 0.5, 0.8333, 0.451], ["N", 0.5, 0.3333, 0.451], ["N", 0.6667, 0.6667, 0.451], ["N", 0.8333, 1.0, 0.451], ["N", 0.6667, 0.1667, 0.451], ["N", 0.8333, 0.5, 0.451], ["N", 0.0, 0.8333, 0.451], ["N", 1.0, 0.3333, 0.451], ["Ga", 0.1667, 0.6667, 0.4113], ["Ga", 0.3333, 1.0, 0.4113], ["Ga", 0.1667, 0.1667, 0.4113], ["Ga", 0.3333, 0.5, 0.4113], ["Ga", 0.5, 0.8333, 0.4113], ["Ga", 0.5, 0.3333, 0.4113], ["Ga", 0.6667, 0.6667, 0.4113], ["Ga", 0.8333, 1.0, 0.4113], ["Ga", 0.6667, 0.1667, 0.4113], ["Ga", 0.8333, 0.5, 0.4113], ["Ga", 0.0, 0.8333, 0.4113], ["Ga", 1.0, 0.3333, 0.4113], ["N", 0.0, 0.5, 0.3983], ["N", 0.1667, 0.8333, 0.3983], ["N", 0.0, 0.0, 0.3983], ["N", 0.1667, 0.3333, 0.3983], ["N", 0.3333, 0.6667, 0.3983], ["N", 0.3333, 0.1667, 0.3983], ["N", 0.5, 0.5, 0.3983], ["N", 0.6667, 0.8333, 0.3983], ["N", 0.5, 0.0, 0.3983], ["N", 0.6667, 0.3333, 0.3983], ["N", 0.8333, 0.6667, 0.3983], ["N", 0.8333, 0.1667, 0.3983], ["Ga", 0.0, 0.5, 0.3586], ["Ga", 0.1667, 0.8333, 0.3586], ["Ga", 0.0, 0.0, 0.3586], ["Ga", 0.1667, 0.3333, 0.3586], ["Ga", 0.3333, 0.6667, 0.3586], ["Ga", 0.3333, 0.1667, 0.3586], ["Ga", 0.5, 0.5, 0.3586], ["Ga", 0.6667, 0.8333, 0.3586], ["Ga", 0.5, 0.0, 0.3586], ["Ga", 0.6667, 0.3333, 0.3586], ["Ga", 0.8333, 0.6667, 0.3586], ["Ga", 0.8333, 0.1667, 0.3586], ["N", 0.1667, 0.6667, 0.3456], ["N", 0.3333, 1.0, 0.3456], ["N", 0.1667, 0.1667, 0.3456], ["N", 0.3333, 0.5, 0.3456], ["N", 0.5, 0.8333, 0.3456], ["N", 0.5, 0.3333, 0.3456], ["N", 0.6667, 0.6667, 0.3456], ["N", 0.8333, 1.0, 0.3456], ["N", 0.6667, 0.1667, 0.3456], ["N", 0.8333, 0.5, 0.3456], ["N", 0.0, 0.8333, 0.3456], ["N", 1.0, 0.3333, 0.3456], ["H", 0.3333, 1.0, 0.3249], ["H", 0.1667, 0.1667, 0.3249], ["H", 0.3333, 0.5, 0.3249], ["H", 0.5, 0.8333, 0.3249], ["H", 0.6667, 0.6667, 0.3249], ["H", 0.6667, 0.1667, 0.3249], ["H", 0.8333, 0.5, 0.3249], ["H", 0.0, 0.8333, 0.3249], ["H", 1.0, 0.3333, 0.3249], ["Ga", 0.9978, 0.5003, 0.0016], ["Ga", 0.1653, 0.8297, 0.0002], ["Ga", 0.9984, 0.9986, 0.0003], ["Ga", 0.1587, 0.3402, 0.9959], ["Ga", 0.3356, 0.6726, 0.9993], ["Ga", 0.3299, 0.163, 0.0006], ["Ga", 0.4953, 0.5005, 0.9985], ["Ga", 0.672, 0.8314, 0.0026], ["Ga", 0.5113, 0.9991, 0.0003], ["Ga", 0.6694, 0.3343, 0.0027], ["Ga", 0.8297, 0.6635, 0.9975], ["Ga", 0.8157, 0.1584, 0.0022], ["N", 0.1687, 0.6683, 0.0137], ["N", 0.3386, 0.0001, 0.0113], ["N", 0.1656, 0.1715, 0.0107], ["N", 0.3269, 0.5, 0.0116], ["N", 0.5055, 0.833, 0.0142], ["N", 0.4959, 0.3318, 0.0119], ["N", 0.6642, 0.6595, 0.0133], ["N", 0.8372, 0.0049, 0.0143], ["N", 0.6614, 0.1682, 0.0163], ["N", 0.8343, 0.5032, 0.0141], ["N", 0.9972, 0.8323, 0.0123], ["N", 0.9901, 0.3257, 0.0123], ["Ga", 0.1676, 0.6672, 0.0528], ["Ga", 0.3348, 0.0001, 0.0522], ["Ga", 0.1661, 0.1684, 0.0518], ["Ga", 0.3322, 0.5001, 0.0516], ["Ga", 0.5004, 0.833, 0.0532], ["Ga", 0.4995, 0.3338, 0.0523], ["Ga", 0.6667, 0.6646, 0.0525], ["Ga", 0.8342, 0.0011, 0.0534], ["Ga", 0.6661, 0.1669, 0.0544], ["Ga", 0.8341, 0.5015, 0.0529], ["Ga", 0.9985, 0.8321, 0.0521], ["Ga", 0.9991, 0.3321, 0.0522], ["N", 0.0, 0.5, 0.0657], ["N", 0.1667, 0.8333, 0.0657], ["N", 0.0, 0.0, 0.0657], ["N", 0.1667, 0.3333, 0.0657], ["N", 0.3333, 0.6667, 0.0657], ["N", 0.3333, 0.1667, 0.0657], ["N", 0.5, 0.5, 0.0657], ["N", 0.6667, 0.8333, 0.0657], ["N", 0.5, 0.0, 0.0657], ["N", 0.6667, 0.3333, 0.0657], ["N", 0.8333, 0.6667, 0.0657], ["N", 0.8333, 0.1667, 0.0657], ["Ga", 0.0, 0.5, 0.1054], ["Ga", 0.1667, 0.8333, 0.1054], ["Ga", 0.0, 0.0, 0.1054], ["Ga", 0.1667, 0.3333, 0.1054], ["Ga", 0.3333, 0.6667, 0.1054], ["Ga", 0.3333, 0.1667, 0.1054], ["Ga", 0.5, 0.5, 0.1054], ["Ga", 0.6667, 0.8333, 0.1054], ["Ga", 0.5, 0.0, 0.1054], ["Ga", 0.6667, 0.3333, 0.1054], ["Ga", 0.8333, 0.6667, 0.1054], ["Ga", 0.8333, 0.1667, 0.1054], ["N", 0.1667, 0.6667, 0.1184], ["N", 0.3333, 1.0, 0.1184], ["N", 0.1667, 0.1667, 0.1184], ["N", 0.3333, 0.5, 0.1184], ["N", 0.5, 0.8333, 0.1184], ["N", 0.5, 0.3333, 0.1184], ["N", 0.6667, 0.6667, 0.1184], ["N", 0.8333, 1.0, 0.1184], ["N", 0.6667, 0.1667, 0.1184], ["N", 0.8333, 0.5, 0.1184], ["N", 0.0, 0.8333, 0.1184], ["N", 1.0, 0.3333, 0.1184], ["Ga", 0.1667, 0.6667, 0.1581], ["Ga", 0.3333, 1.0, 0.1581], ["Ga", 0.1667, 0.1667, 0.1581], ["Ga", 0.3333, 0.5, 0.1581], ["Ga", 0.5, 0.8333, 0.1581], ["Ga", 0.5, 0.3333, 0.1581], ["Ga", 0.6667, 0.6667, 0.1581], ["Ga", 0.8333, 1.0, 0.1581], ["Ga", 0.6667, 0.1667, 0.1581], ["Ga", 0.8333, 0.5, 0.1581], ["Ga", 0.0, 0.8333, 0.1581], ["Ga", 1.0, 0.3333, 0.1581], ["N", 0.0, 0.5, 0.1711], ["N", 0.1667, 0.8333, 0.1711], ["N", 0.0, 0.0, 0.1711], ["N", 0.1667, 0.3333, 0.1711], ["N", 0.3333, 0.6667, 0.1711], ["N", 0.3333, 0.1667, 0.1711], ["N", 0.5, 0.5, 0.1711], ["N", 0.6667, 0.8333, 0.1711], ["N", 0.5, 0.0, 0.1711], ["N", 0.6667, 0.3333, 0.1711], ["N", 0.8333, 0.6667, 0.1711], ["N", 0.8333, 0.1667, 0.1711], ["Ga", 0.0, 0.5, 0.2108], ["Ga", 0.1667, 0.8333, 0.2108], ["Ga", 0.0, 0.0, 0.2108], ["Ga", 0.1667, 0.3333, 0.2108], ["Ga", 0.3333, 0.6667, 0.2108], ["Ga", 0.3333, 0.1667, 0.2108], ["Ga", 0.5, 0.5, 0.2108], ["Ga", 0.6667, 0.8333, 0.2108], ["Ga", 0.5, 0.0, 0.2108], ["Ga", 0.6667, 0.3333, 0.2108], ["Ga", 0.8333, 0.6667, 0.2108], ["Ga", 0.8333, 0.1667, 0.2108], ["N", 0.1667, 0.6667, 0.2238], ["N", 0.3333, 1.0, 0.2238], ["N", 0.1667, 0.1667, 0.2238], ["N", 0.3333, 0.5, 0.2238], ["N", 0.5, 0.8333, 0.2238], ["N", 0.5, 0.3333, 0.2238], ["N", 0.6667, 0.6667, 0.2238], ["N", 0.8333, 1.0, 0.2238], ["N", 0.6667, 0.1667, 0.2238], ["N", 0.8333, 0.5, 0.2238], ["N", 0.0, 0.8333, 0.2238], ["N", 1.0, 0.3333, 0.2238], ["H", 0.3333, 1.0, 0.2445], ["H", 0.1667, 0.1667, 0.2445], ["H", 0.3333, 0.5, 0.2445], ["H", 0.5, 0.8333, 0.2445], ["H", 0.6667, 0.6667, 0.2445], ["H", 0.6667, 0.1667, 0.2445], ["H", 0.8333, 0.5, 0.2445], ["H", 0.0, 0.8333, 0.2445], ["H", 1.0, 0.3333, 0.2445], ["O", 0.247, 0.1843, 0.8198], ["Nb", 0.0252, 0.948, 0.8857], ["O", 0.8934, 0.5502, 0.9201], ["O", 0.1715, 0.8629, 0.9647], ["O", 0.1007, 0.1249, 0.9167], ["O", 0.9823, 0.0594, 0.6036], ["O", 0.0914, 0.9216, 0.9262], ["B", 0.8968, 0.0912, 0.616], ["O", 0.8542, 0.0626, 0.6428], ["O", 0.2595, 0.4985, 0.6853], ["B", 0.3541, 0.2213, 0.9423], ["B", 0.841, 0.9497, 0.9546], ["B", 0.0025, 0.6635, 0.8131], ["O", 0.9294, 0.7298, 0.8076], ["O", 0.3483, 0.2583, 0.6962], ["O", 0.9775, 0.5042, 0.6636], ["B", 0.88, 0.5651, 0.7147], ["O", 0.9883, 0.0064, 0.9597], ["O", 0.0494, 0.5882, 0.8841], ["O", 0.1974, 0.351, 0.8966], ["B", 0.5999, 0.4685, 0.8175], ["B", 0.2051, 0.4046, 0.665], ["B", 0.7362, 0.8556, 0.7417], ["B", 0.2824, 0.2277, 0.6718], ["O", 0.4946, 0.5267, 0.6039], ["O", 0.5093, 0.1936, 0.7134], ["O", 0.6923, 0.7067, 0.9254], ["B", 0.1344, 0.9829, 0.7208], ["O", 0.7025, 0.839, 0.606], ["B", 0.3693, 0.8692, 0.749], ["O", 0.9979, 0.5145, 0.608], ["O", 0.6417, 0.6099, 0.6877], ["O", 0.2743, 0.06, 0.7248], ["O", 0.1984, 0.2798, 0.6636], ["O", 0.2655, 0.5944, 0.6067], ["O", 0.8034, 0.6258, 0.7215], ["B", 0.0851, 0.357, 0.8237], ["B", 0.8105, 0.5547, 0.9397], ["B", 0.7033, 0.6538, 0.7125], ["O", 0.481, 0.4954, 0.9621], ["B", 0.5332, 0.5093, 0.6285], ["B", 0.2139, 0.4585, 0.6156], ["B", 0.8426, 0.9491, 0.6575], ["O", 0.3745, 0.7495, 0.9653], ["O", 0.1357, 0.3681, 0.9588], ["O", 0.3433, 0.2929, 0.9209], ["Nb", 0.071, 0.4083, 0.8827], ["B", 0.1398, 0.8552, 0.6258], ["O", 0.5481, 0.8946, 0.9333], ["B", 0.3772, 0.1721, 0.7114], ["B", 0.3747, 0.2865, 0.828], ["O", 0.704, 0.3266, 0.9667], ["B", 0.7923, 0.6848, 0.8021], ["O", 0.1355, 0.7306, 0.9243], ["O", 0.406, 0.8381, 0.7735], ["O", 0.2818, 0.6974, 0.6611], ["O", 0.158, 0.4441, 0.642], ["O", 0.8211, 0.4415, 0.7007], ["B", 0.5476, 0.0975, 0.721], ["B", 0.2746, 0.1126, 0.627], ["B", 0.646, 0.7952, 0.7872], ["O", 0.6775, 0.1268, 0.7116], ["O", 0.2998, 0.1434, 0.6541], ["O", 0.0303, 0.5122, 0.9659], ["O", 0.2404, 0.7821, 0.7382], ["O", 0.8501, 0.637, 0.9617], ["B", 0.1052, 0.0458, 0.9408], ["O", 0.3882, 0.3366, 0.8541], ["B", 0.2113, 0.2598, 0.9114], ["O", 0.4749, 0.2344, 0.9517], ["O", 0.0657, 0.849, 0.73], ["O", 0.8203, 0.831, 0.6453], ["B", 0.6225, 0.3347, 0.6283], ["O", 0.0175, 0.6274, 0.8391], ["B", 0.0356, 0.5969, 0.9155], ["O", 0.6539, 0.0432, 0.9723], ["O", 0.5939, 0.2339, 0.6475], ["B", 0.8765, 0.4059, 0.6798], ["B", 0.3397, 0.6388, 0.6765], ["B", 0.5408, 0.624, 0.6746], ["O", 0.5148, 0.733, 0.7982], ["O", 0.0154, 0.6187, 0.7234], ["O", 0.4852, 0.3436, 0.8103], ["O", 0.7566, 0.8406, 0.9701], ["O", 0.2743, 0.6104, 0.7941], ["O", 0.3623, 0.1953, 0.6075], ["B", 0.4413, 0.7622, 0.9416], ["B", 0.711, 0.146, 0.6851], ["O", 0.6836, 0.3078, 0.606], ["B", 0.5085, 0.4571, 0.8623], ["O", 0.1613, 0.9843, 0.6201], ["O", 0.6624, 0.4538, 0.9337], ["O", 0.8455, 0.9626, 0.6849], ["O", 0.0635, 0.0329, 0.7062], ["B", 0.0836, 0.4517, 0.9502], ["O", 0.4145, 0.6511, 0.9254], ["O", 0.6152, 0.521, 0.8434], ["O", 0.0439, 0.7956, 0.8726], ["O", 0.4912, 0.5599, 0.6499], ["O", 0.6667, 0.7284, 0.7294], ["O", 0.8524, 0.8856, 0.8867], ["O", 0.6785, 0.8756, 0.7645], ["O", 0.089, 0.0768, 0.8563], ["O", 0.1422, 0.4387, 0.8465], ["O", 0.823, 0.2648, 0.6735], ["B", 0.786, 0.7949, 0.6179], ["O", 0.6318, 0.0438, 0.6662], ["O", 0.8607, 0.9611, 0.7324], ["O", 0.6109, 0.4466, 0.6334], ["O", 0.0561, 0.2216, 0.8242], ["O", 0.0778, 0.4856, 0.9223], ["O", 0.8329, 0.1639, 0.6049], ["O", 0.7975, 0.0244, 0.9399], ["O", 0.0558, 0.4153, 0.8021], ["B", 0.0338, 0.6728, 0.8651], ["Nb", 0.1129, 0.6179, 0.6372], ["B", 0.1339, 0.5558, 0.7964], ["O", 0.9102, 0.2651, 0.8805], ["B", 0.6607, 0.9861, 0.9478], ["B", 0.129, 0.1605, 0.8339], ["B", 0.6154, 0.3387, 0.95], ["O", 0.8372, 0.7185, 0.6062], ["O", 0.2359, 0.1268, 0.9561], ["B", 0.9225, 0.983, 0.7077], ["B", 0.1289, 0.828, 0.9394], ["O", 0.4791, 0.6982, 0.6838], ["O", 0.1926, 0.3441, 0.6032], ["O", 0.4702, 0.9823, 0.7358], ["Nb", 0.5293, 0.5641, 0.9248], ["O", 0.5349, 0.0095, 0.6082], ["O", 0.7, 0.5435, 0.7989], ["O", 0.751, 0.7802, 0.7988], ["O", 0.1819, 0.7923, 0.6065], ["B", 0.1098, 0.7529, 0.7312], ["O", 0.07, 0.6351, 0.7932], ["B", 0.3964, 0.7294, 0.788], ["O", 0.0857, 0.7743, 0.6481], ["O", 0.5186, 0.5089, 0.887], ["Nb", 0.6688, 0.1265, 0.6312]]}, "definitions": "The barrier for holes is the channel's valence edge less the insulator's, and that for electrons is the insulator's conduction edge less the channel's. By our own rule, the glass's valence edge passes over one filled level for every 20 anions, which in oxides usually puts it 0.2 to 0.7 eV under the highest, and with nitrogen can put it further. Its conduction edge passes over up to as many empty levels that are spread over fewer than ten atoms.", "run_times": ["r²SCAN and HSE06 on the channel's crystal (4 atoms): 11 s on 16 vCPUs (Intel Xeon).", "melt, quench and vibrations of the glass with PET-MAD, 6 runs (130 atoms): 2,353 to 3,696 s each on 4 vCPUs (AMD EPYC).", "r²SCAN relaxation of the glass in the DFT code, 6 runs (130 atoms): 389 to 1,082 s each on 16 vCPUs (AMD EPYC, Intel Xeon).", "levels of the glass in the DFT code, once with HSE06 and twice with dielectric-dependent PBE0, 6 runs (130 atoms): 243 to 851 s each on 16 vCPUs (AMD EPYC, Intel Xeon).", "melt and quench of the insulator on the channel with PET-MAD, 10 runs (307 atoms): 897 to 2,189 s each on 16 vCPUs (AMD EPYC, Intel Xeon).", "r²SCAN relaxation of the stack in the DFT code, 10 runs (397 atoms): 556 to 1,227 s each on 16 vCPUs (AMD EPYC, Intel Xeon)."]}